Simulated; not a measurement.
{"formula": "KPrF4", "space_group": "Pnma", "property": "electric field gradients and quadrupole couplings", "method": {"name": "r²SCAN", "program": "our DFT code", "known_error": "In our tests on 74 crystals, 83 quadrupole couplings of various elements lay typically 10% from the measured ones, and within 25% four times in five, though small ones can be far off."}, "notes": ["The gradients are for atoms at rest. Vzz is the tensor's principal value of largest size. A coupling is the size of eQVzz/h, for the isotope's tabulated quadrupole moment Q (Stone, IAEA, INDC(NDS)-0833, 2021). A site's number counts its element's sites in the structure's order.", "Any hyperfine field from the 4f moments of Pr is left out.", "The remaining notes are on the crystal's structure and ground state.", "Pr is calculated as trivalent, with its 4f electrons held in the core, so their moment and levels are left out. Its PAW file is pslibrary's, regenerated with an added f projector that was set by agreement with VASP.", "Pr's filled 4f level can really lie above the anions' bands, and narrow the gap greatly.", "The gap in r²SCAN is usually too narrow, unless a real 4f level lies inside it."], "caution": "Some of these results are doubtful; see the notes after them.", "structure": {"cell": {"a": 6.257, "b": 3.78, "c": 15.594}, "sites": [["K", "4c", 0.2213, 0.25, 0.203], ["Pr", "4c", 0.2517, 0.25, 0.9386], ["F", "4c", 0.0053, 0.25, 0.0593], ["F", "4c", 0.0886, 0.25, 0.8045], ["F", "4c", 0.1014, 0.25, 0.3646], ["F", "4c", 0.1373, 0.25, 0.5365]], "relaxed_in": "r²SCAN", "starting_structure": "a measured one from the Crystallography Open Database"}, "values": {"sites": {"K": {"Vzz_1e21_V_per_m2": 1.35, "asymmetry": 0.82, "Vzz_axis": "along b", "isotope": "39K", "quadrupole_coupling_size_MHz": 1.97, "highest_NQR_line_MHz": 1.09}, "Pr": {"Vzz_1e21_V_per_m2": null}, "F1": {"Vzz_1e21_V_per_m2": -2.46, "asymmetry": 0.79}, "F2": {"Vzz_1e21_V_per_m2": 2.34, "asymmetry": 0.49}, "F3": {"Vzz_1e21_V_per_m2": -3.16, "asymmetry": 0.46}, "F4": {"Vzz_1e21_V_per_m2": -1.88, "asymmetry": 0.41}}}, "ground_state": {"method": "r²SCAN", "program": "our DFT code", "energy_above_hull_meV_per_atom": 0, "magnetic_order_without_4f_moments": "none"}, "notes_on_the_results": {"notes": ["In 10²¹ V/m², Vzz comes out as −4.4 (asymmetry 0.44) at Pr. That isn't given as a value, since the 4f electrons are frozen as a round shell, which leaves out their own gradient.", "Where the asymmetry is near 1, Vzz's sign and axis say little.", "The remaining notes are on the crystal's structure and ground state.", "Learned potentials relaxed some other structures of this formula and put them higher, and DFT didn't calculate them, so one may still be lower."]}, "run_times": {"this_property": ["Our DFT code, r²SCAN single point with electric field gradients (24 atoms, 100 k-points): 22 s on 4 vCPUs (AMD EPYC)."]}}